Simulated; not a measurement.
{"formula": "LiO2", "space_group": "Pbca", "property": "band gap and magnetic moments under pressure", "method": {"name": "r²SCAN, from cells of slightly less and more volume with the shape and atoms relaxed, at 0 K", "program": "dft", "known_error": "In our tests of r²SCAN on nine mostly stiff crystals without moments, the gap's dE/d ln V was on average 1.0 eV from the measured one and its dE/dP 7 meV per GPa, though a soft crystal's error per GPa can be many times that, and those tests say nothing of a magnet's slopes."}, "notes": ["The remaining notes are on the crystal's structure and ground state.", "Where the moments lie on non-metals, the gap in r²SCAN can be far narrower than a hybrid functional's.", "r²SCAN can choose the wrong magnetic order, or give one to a crystal that really has none."], "caution": "Some of these results are doubtful; see the notes after them.", "structure": {"cell": {"a": 4.797, "b": 4.857, "c": 4.929}, "sites": [["Li", "4a", 0, 0, 0], ["O", "8c", 0.0882, 0.0932, 0.451]], "relaxed_in": "r²SCAN", "starting_structure": "a guess, made by putting other elements into another crystal's structure, and relaxing or resizing it with learned potentials"}, "values": {"gap_slope_with_pressure_meV_per_GPa": -17.4, "gap_slope_with_log_volume_eV": 0.7, "least_direct_gap_slope_with_log_volume_eV": 0.77, "log_moment_slope_with_log_volume": 0.23, "hydrostatic_bulk_modulus_GPa": 40.4}, "ground_state": {"method": "r²SCAN", "program": "dft", "energy_above_hull_meV_per_atom": 79, "band_gap_eV": 0.36, "magnetic_order": "antiferromagnetic", "kind_of_order_is_decided_in_this_method": false}, "notes_on_the_results": {"notes": ["With 1% less and more volume (steps of 0.01 in ln V), and the shape and atoms relaxed, in the same magnetic order, the pressure changes by +0.42 and −0.39 GPa, which is a bulk modulus of 40.4 GPa. Each 1% of volume changes a by 0.18%, b by 0.16% and c by 0.66%.", "The r²SCAN gap changes by −7 meV when squeezed and by +7 meV when stretched, so dE/d ln V is 0.70 eV and dE/dP is −17.4 meV per GPa.", "The least direct gap changes by −8 meV when squeezed and by +8 meV when stretched, so its dE/d ln V is 0.77 eV and its dE/dP is −18.9 meV per GPa.", "The integral of the spin density's size, which is 0.34 μB per atom, changes by −0.23% when squeezed and by +0.22% when stretched, so d ln m/d ln V is 0.23.", "A slope of under 1 eV in the volume is within the method's error, so even its sign is unsure.", "The remaining notes are on the crystal's structure and ground state.", "The crystal's relaxation began in space group Pa-3 with 12 atoms in the primitive cell, and didn't keep that symmetry.", "Another structure of this formula, one from the Materials Project in space group Pnnm, lies 39 meV per atom below the crystal.", "The magnetic order is undecided, since the lowest states are too close to rank with confidence."]}, "run_times": {"this_property": ["r²SCAN relaxation in a fixed cell, 8 runs (12 atoms, 320 k-points, spin-polarised): from 10 s (1 step) to 21 s (4 steps) on 16 vCPUs (AMD EPYC), summing to 2.0 min.", "r²SCAN single point with band energies, 3 runs (12 atoms, 320 k-points, bands at 95 k-points, spin-polarised): 10 to 14 s each on 16 vCPUs (AMD EPYC), summing to 36 s.", "Together these used 42 vCPU-minutes."]}}